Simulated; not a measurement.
{"formula": "Pd3Bi2S2", "space_group": "C2/m", "property": "Bader charges", "method": {"name": "r²SCAN, with Bader's analysis of the density", "program": "our DFT code", "known_error": "In our tests on over 100 crystals, our DFT code's and VASP's mean charges of an element differed by 0.01 e in the median, and by about 0.3 e at most, in perchlorates, where our DFT code's match a calculation with all the electrons."}, "notes": ["A Bader charge is not an oxidation state: in a salt it's usually smaller, and in an alloy it also counts how the atoms share the space.", "Our own script averages the atoms' charges, and gives any maximum of the density on a bond between two like atoms of a non-metal or metalloid to those atoms.", "Electrons between the atoms, as in an electride, count as an atom's unless the density has a maximum there.", "The values leave out spin–orbit coupling.", "The remaining notes are on the crystal's structure and ground state.", "A real form can lie above another if it is made at high pressure or temperature. DFT can also misrank two forms, as r²SCAN puts rutile above anatase, and hcp Co above bcc."], "caution": "The crystal's structure or ground state is in some doubt; see the notes after the results.", "values": {"mean_charges_e": {"Pd": -0.09, "Bi": 0.67, "S": -0.54}, "mean_basin_volumes_Å3": {"Pd": 17.8, "Bi": 25.4, "S": 22.5}}, "structure": {"cell": {"a": 11.916, "b": 8.387, "c": 8.335, "beta": 134.25}, "sites": [["Pd", "4e", 0.25, 0.25, 0], ["Pd", "4g", 0, 0.2227, 0], ["Pd", "4i", 0.4728, 0, 0.6948], ["Bi", "4i", 0.2474, 0, 0.2366], ["Bi", "4i", 0.2802, 0, 0.783], ["S", "8j", 0.0225, 0.2206, 0.3032]], "relaxed_in": "r²SCAN", "starting_structure": "a calculated one from the Materials Project"}, "ground_state": {"method": "r²SCAN", "program": "our DFT code", "energy_above_hull_meV_per_atom": 11, "magnetic_order": "none"}, "notes_on_the_results": {"notes": ["The remaining notes are on the crystal's structure and ground state.", "The crystal lies 11 meV per atom above another structure of this formula, one from the Materials Project in space group I2_13."]}, "run_times": {"this_property": ["Our DFT code, r²SCAN single point with Bader charges (14 atoms, 288 k-points): 22 s on 16 vCPUs (AMD EPYC)."]}}